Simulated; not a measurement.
{"formula": "CuCo11O16", "space_group": "P2/m", "property": "refractive index and optical absorption", "method": {"name": "r²SCAN+U by independent particles, moved to HSE06's gap, without excitons, local fields, phonons or spin–orbit coupling", "program": "dft", "known_error": "We have no test on magnets, and in our tests on 54 other crystals with direct gaps over 1.2 eV, it missed the refractive index measured below the gap by 3% on average."}, "notes": ["In a magnet one shift for all transitions is crude, and those within an ion's own shell, which colour many such crystals, are missing.", "The onsets share the error of HSE06's gap. In our tests on 44 magnetic insulators of 3d metals, HSE06 missed the measured gap, mostly an edge of absorption, by 0.7 eV on average, and was usually too wide.", "The remaining notes are on the crystal's structure and ground state.", "r²SCAN binds monovalent Cu in oxides too weakly against divalent Cu and the metal, by about 0.1 eV for each Cu atom in our test against measurement. So it makes Cu₂O unstable against CuO and Cu, though the real one is stable.", "r²SCAN+U can choose the wrong magnetic order, or give one to a crystal that really has none."], "caution": "The crystal's structure or ground state is in some doubt; see the notes after the results.", "values": {"refractive_index_at_long_wavelengths": 2.48, "electronic_permittivity": 6.17, "refractive_index_at_589_nm": 2.83, "refractive_index_at_589_nm_by_polarisation": {"along b": 2.76, "at 23° from a": 2.81, "at 23° from c": 2.93}, "birefringence_at_long_wavelengths": 0.025, "birefringence_at_589_nm": 0.167, "abbe_number": null, "onset_of_direct_absorption_at_1_per_μm_eV": 2.24, "onset_above_band_gap_eV": 0.16, "onset_of_direct_absorption_at_10_per_μm_eV": 2.43, "direct_absorption_at_589_nm_per_μm": 0, "efficiency_of_an_ideal_solar_cell_0.5_μm_thick_by_direct_absorption_percent": 16.6}, "structure": {"cell": {"a": 5.741, "b": 5.727, "c": 8.098, "beta": 90.27}, "sites": [["Cu", "1a", 0, 0, 0], ["Co", "1d", 0.5, 0, 0], ["Co", "1f", 0, 0.5, 0.5], ["Co", "1h", 0.5, 0.5, 0.5], ["Co", "2m", 0.249, 0, 0.376], ["Co", "2n", 0.2496, 0.5, 0.1257], ["Co", "4o", 0.2528, 0.2506, 0.7488], ["O", "2m", 0.0328, 0, 0.7566], ["O", "2m", 0.4746, 0, 0.7634], ["O", "2n", 0.0294, 0.5, 0.736], ["O", "2n", 0.4738, 0.5, 0.7352], ["O", "4o", 0.2505, 0.2789, 0.5134], ["O", "4o", 0.2577, 0.2271, 0.9842]], "relaxed_in": "r²SCAN+U (U = 2.3 eV on Co)", "starting_structure": "a calculated one from the Materials Project"}, "ground_state": {"method": "r²SCAN+U", "program": "dft", "energy_above_hull_meV_per_atom": 5, "magnetic_order": "antiferromagnetic"}, "notes_on_the_results": {"notes": ["Every transition is moved up by 1.05 eV, which makes the least direct gap 2.12 eV, as in HSE06. The band gap in HSE06 is 2.08 eV, and without phonons nothing is absorbed between the two. The calculated cell, of 56 atoms, is nearly 4 copies of a smaller one, whose bands it folds together, so the least direct gap here may be an indirect gap of that smaller cell.", "The transition across r²SCAN+U's least direct gap is forbidden or nearly so: its Kane energy 2|p|²/m is under 0.01 eV. The first transition at that point whose mean Kane energy is 1 eV or more lies 2.64 eV higher.", "Some polarisation reaches 1 per μm at 2.23 eV, and at 2.32 eV all of them do, a spread of 0.09 eV. The first polarisation lies along c and the last along b, 90° apart.", "Up to 9 eV, the mean ε₂, smoothed by 0.1 eV, has peaks of 3.8 at 2.5 eV, 7.5 at 4.7 eV and 6.3 at 6.5 eV.", "The mean index doesn't rise from 656 nm to 486, where it is 2.71 and 2.54, so it has no Abbe number.", "Sunlight (AM1.5G) offers 12.8 mA/cm² above the band gap of 2.08 eV, of which a film 500 nm thick on a mirror, with no reflection at its front, absorbs 10.2. With only the radiative loss of a perfect absorber with that gap, a film's efficiency would be 16.6%.", "The remaining notes are on the crystal's structure and ground state.", "One compound that might be among its lowest competing phases, Cu₅Co₁₉O₃₂ (structure by analogy, space group R3m, with 56 atoms in its primitive cell), went uncalculated, so the energy above the hull may be too low.", "In rougher runs, whose k-points may differ, another magnetic order lies only 3.0 meV per magnetic atom above the one that is given, and has a gap in r²SCAN+U that is about 0.3 eV narrower.", "The crystal has moments on Cu, which has no U, and in our tests on such compounds the gap in r²SCAN+U was typically a third of HSE06's."]}, "run_times": {"this_property": ["HSE06 single point with band energies (56 atoms, 12 k-points, bands at 10 k-points, spin-polarised): 2.5 min on 32 vCPUs (AMD EPYC).", "r²SCAN+U single point with independent-particle optics (56 atoms, 80 k-points, 20-point k-mesh for the optics, 544 bands, k·p interpolation between the k-points, spin-polarised): 5.5 min on 16 vCPUs (AMD EPYC).", "r²SCAN+U single point with independent-particle optics (56 atoms, 80 k-points, 1 k-point for the optics, 177 empty bands, spin-polarised): 17 min on 16 vCPUs (AMD EPYC).", "Together these used 7.5 vCPU-hours."]}}